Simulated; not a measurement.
{"material": "amorphous Co₇₅Hf₁₉Ga₆", "nominal_atomic_percent": {"Co": 75.0, "Ga": 6.0, "Hf": 19.0}, "how_its_cells_were_made": "The learned potential PET-OMat-S 1.0 cooled 4 melts of about 100 atoms (starting temperature 1700 to 2200 K) at 13 to 18 K/ps, with its pressure corrected to DFT's, to 45% of their starting temperature, and then to 300 K in a few ps. VASP, in r²SCAN at one k-point, with collinear spin from a ferromagnetic start, then relaxed each glass's atoms and volume at 0 K. So fast a quench leaves more disorder than a real glass has, and the composition may really crystallise or unmix.", "cell": "Number 1 of 4. One cell's values scatter about the glass's.", "atoms_in_the_cell": {"Co": 74, "Ga": 6, "Hf": 19}, "structure": {"method": "A learned potential's quench, relaxed in r²SCAN by VASP.", "cubic_cell_side_angstrom": 10.856, "positions_angstrom": {"Co": [[8.36, 3.08, 3.3], [4.73, 8.52, 5.89], [9.61, 9.82, 0.49], [1.14, 4.16, 2.98], [5.78, 6.01, 4.27], [3.3, 10.7, 5.38], [10.4, 1.38, 4.52], [3.74, 6.24, 5.24], [5.02, 8.62, 1.37], [7.26, 7.64, 4.99], [8.27, 0.41, 4.05], [4.32, 7.63, 3.46], [10.78, 10.27, 3.19], [8.55, 5.04, 10.33], [8.12, 0.75, 10.44], [5.2, 0.0, 6.64], [7.6, 6.84, 9.06], [1.24, 5.11, 7.67], [9.17, 2.85, 10.34], [0.41, 9.95, 7.84], [8.54, 6.97, 6.91], [2.38, 10.73, 9.26], [4.95, 3.84, 8.24], [9.95, 5.95, 8.57], [6.22, 2.16, 7.24], [8.5, 1.85, 8.25], [5.12, 7.39, 10.15], [2.9, 7.18, 0.77], [10.67, 6.35, 2.8], [2.69, 9.38, 7.23], [2.27, 6.54, 3.01], [1.2, 5.75, 4.97], [1.14, 5.57, 1.0], [4.65, 3.39, 10.56], [7.17, 6.56, 0.71], [3.01, 8.28, 9.36], [6.59, 7.63, 2.64], [4.71, 2.72, 2.02], [0.82, 2.76, 0.8], [2.02, 0.89, 7.21], [0.98, 10.84, 1.09], [2.49, 8.16, 5.18], [2.84, 4.01, 1.16], [3.07, 6.96, 7.44], [9.53, 8.33, 8.65], [0.11, 4.39, 10.03], [3.65, 5.56, 9.55], [9.57, 6.81, 4.78], [6.68, 2.62, 9.5], [6.61, 1.53, 2.66], [8.07, 5.77, 2.92], [4.1, 1.19, 3.77], [10.37, 3.36, 8.0], [0.49, 8.2, 4.08], [7.12, 10.41, 1.61], [7.59, 0.35, 6.38], [10.42, 1.06, 6.93], [7.78, 5.21, 5.27], [10.03, 4.42, 4.13], [8.94, 10.46, 8.36], [6.22, 3.88, 3.55], [3.3, 4.6, 6.8], [4.83, 10.16, 10.36], [7.17, 8.96, 7.13], [5.68, 4.12, 5.93], [2.88, 9.49, 0.51], [4.72, 0.03, 1.9], [5.89, 1.21, 0.25], [1.0, 10.36, 5.4], [0.74, 8.3, 1.64], [3.76, 2.25, 6.28], [6.05, 5.21, 9.87], [6.61, 0.19, 8.67], [10.01, 5.1, 6.37]], "Ga": [[9.86, 4.27, 1.55], [4.39, 1.27, 8.75], [1.37, 6.5, 9.61], [0.73, 9.08, 10.1], [6.07, 1.81, 4.94], [5.04, 9.02, 8.29]], "Hf": [[7.12, 3.59, 1.02], [5.99, 9.88, 4.09], [8.85, 8.7, 2.71], [0.06, 1.08, 9.7], [8.65, 2.7, 5.77], [4.89, 5.7, 1.53], [2.35, 3.2, 8.95], [1.07, 3.14, 5.86], [5.66, 6.43, 7.2], [1.59, 1.6, 3.15], [7.8, 4.45, 7.97], [9.75, 7.02, 0.24], [9.37, 9.49, 5.72], [0.57, 7.54, 6.89], [3.07, 1.32, 0.45], [9.49, 1.29, 1.77], [3.55, 4.03, 4.01], [7.28, 8.97, 10.31], [2.69, 9.56, 2.97]]}}, "density": {"method": "The volume that VASP's r²SCAN gave after the learned potential's quench.", "known_error": "Against 31 measured amorphous metals it was 3% high on average, and its root-mean-square error in a change was 9%.", "g_per_cm3": 10.6}}